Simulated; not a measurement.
{"material": "amorphous Si₇₄K₂₆ oxide", "family": "silicate glasses and oxynitrides", "design": {"base": "Si", "second": "K", "second_percent": 26, "third": null, "third_percent": 0, "fourth": null, "fourth_percent": 0, "nitrogen": 0}, "nominal_atomic_percent": {"K": 9.96, "O": 61.69, "Si": 28.35}, "method": "One cell of this glass, which learned potentials quenched from the melt and DFT then relaxed. One cell's values scatter about the glass's. Springs kept the hot anions from pairing. So fast a quench leaves more disorder than a real glass has, and the composition may really crystallise or unmix. VASP then calculated the cells in r²SCAN+rVV10 at one k-point, without spin. A cell counts as relaxed if no force is over 0.15 eV/Å. A learned potential proposes how the ions follow a strain or a field, and directions in which it slides are pinned. That can leave one cell's modulus a fifth too high. The moduli are Voigt's averages, an upper bound. Neighbours are counted within 1.32 times the cation's usual distance to its three nearest anions, and their means are over the cations. The mean bond length averages each kind of bond's median. The formation energy is from the elements' crystals and molecules, whose runs had their own cutoff and k-meshes, with no correction. The electrons' responses are plain r²SCAN's. The spectrum is of independent electrons on a finer mesh, with the empty bands raised by HSE06's shift. Tauc's line is fitted where α is 30,000 to 200,000 per cm, and no gap is given where it ends well below the cells' lowest transitions. The index is at 633 nm, from ε∞ in a finite field, with that spectrum's dispersion.", "check_against_measurements": {"summary": "Against measurements on dense films and bulk glasses of oxides and oxynitrides, this method's mean error, and its root-mean-square error in a change, were: density 1% low and 5% (45 cases); Young's modulus 18% low and 21% (29 cases); index 1% high and 3% (34 cases); dielectric constant κ 3% low and 37% (76 cases); Tauc gap 13% low and 23% (31 cases, and 1 with no value). Over amorphous materials of all sorts, they were 1% high and 2% for 50 bond lengths, and 1% high and 13% for 53 coordination numbers. No formation energy or thermal conductivity was compared.", "properties": {"density": {"bar": "met", "least_change_taken_as_resolved": "12%"}, "Young's modulus": {"bar": "missed, with an error in a change of 21% (23% among films), against a bar of 11% and 64% for predicting no change", "least_change_taken_as_resolved": "26%"}, "refractive index": {"bar": "missed, with an error in a change of 4.1% among films, against a bar of 3.5% and 19% for predicting no change", "least_change_taken_as_resolved": "7%"}, "dielectric constant κ": {"bar": "missed, with an error in a change of 37% (45% among films), against a bar of 15% and 90% for predicting no change", "least_change_taken_as_resolved": "57%"}, "Tauc gap": {"bar": "missed, with an error in a change of 23%, against a bar of 9% and 39% for predicting no change", "least_change_taken_as_resolved": "26%"}, "mean bond length": {"bar": "missed, with an error in a change of 2.7% among films, against a bar of 2% and 22% for predicting no change", "least_change_taken_as_resolved": "4%"}, "mean coordination number": {"bar": "missed, with an error in a change of 13% (15% among films), against a bar of 10% and 69% for predicting no change", "least_change_taken_as_resolved": "17%"}}}, "atoms_in_the_cell": {"K": 10, "O": 61, "Si": 28}, "density_g_per_cm3": 2.356, "youngs_modulus_gpa": 47.901, "mean_coordination": 4.895, "mean_bond_length_angstrom": 2.148, "formation_energy_ev_per_atom": -2.872, "static_dielectric_constant": 5.554, "refractive_index": 1.492, "tauc_gap_ev": 6.265, "bulk_modulus_gpa": 25.317, "shear_modulus_gpa": 20.217, "electronic_dielectric_constant": 2.2, "hse06_gap_between_levels_at_gamma_ev": 4.904, "failures": [], "structure_from_the_learned_potential": {"cubic_cell_side_angstrom": 11.629, "positions_angstrom": {"K": [[9.773, 9.182, 7.4], [5.942, 0.585, 11.262], [10.467, 5.655, 7.054], [1.547, 10.31, 9.807], [2.482, 11.442, 2.03], [2.552, 3.9, 7.805], [9.012, 7.632, 3.354], [10.498, 10.858, 4.301], [7.398, 3.171, 4.502], [2.539, 0.27, 6.321]], "O": [[4.203, 9.521, 7.579], [5.917, 10.979, 2.693], [0.493, 3.908, 5.607], [0.998, 6.406, 4.912], [3.779, 11.602, 4.203], [10.885, 5.093, 11.384], [0.426, 5.68, 9.007], [5.136, 4.512, 0.333], [6.866, 9.311, 7.234], [9.523, 3.448, 5.929], [4.183, 9.07, 2.398], [2.848, 4.599, 4.757], [3.567, 7.332, 11.603], [2.079, 8.048, 6.744], [7.954, 8.524, 10.731], [3.387, 2.672, 0.977], [4.284, 2.831, 10.148], [11.495, 2.5, 1.321], [4.444, 2.258, 6.708], [6.147, 0.807, 5.105], [5.672, 9.844, 5.013], [1.715, 2.819, 10.51], [11.512, 10.977, 7.694], [5.582, 0.05, 7.621], [8.687, 6.291, 0.401], [1.046, 6.896, 11.361], [10.545, 2.761, 10.153], [8.234, 6.271, 9.372], [11.417, 1.429, 5.999], [6.75, 7.432, 5.48], [5.635, 7.558, 10.161], [2.288, 8.701, 4.299], [6.759, 5.57, 7.345], [0.206, 0.738, 11.047], [2.051, 7.557, 2.056], [2.676, 5.178, 1.117], [9.914, 4.525, 2.116], [4.555, 4.268, 2.832], [7.117, 2.068, 7.189], [9.614, 1.319, 7.835], [4.517, 6.942, 6.903], [8.062, 1.856, 9.765], [6.429, 4.321, 9.667], [6.819, 8.349, 2.564], [5.426, 5.176, 5.156], [10.36, 7.409, 10.275], [5.856, 9.599, 0.421], [8.591, 3.91, 8.336], [6.032, 10.043, 9.558], [11.416, 8.638, 5.418], [0.575, 1.724, 8.487], [4.085, 5.441, 9.741], [11.321, 11.476, 1.916], [8.61, 3.684, 11.62], [3.969, 6.74, 3.664], [0.737, 4.446, 3.067], [3.175, 7.747, 9.05], [10.696, 2.563, 3.771], [3.19, 0.541, 11.018], [9.438, 1.184, 0.353], [8.437, 9.464, 5.108]], "Si": [[3.493, 8.063, 7.483], [9.522, 4.894, 0.57], [3.912, 4.157, 1.352], [10.848, 2.843, 5.385], [7.478, 5.026, 8.679], [5.716, 1.359, 6.631], [3.094, 2.095, 11.066], [6.998, 9.082, 5.567], [5.685, 10.131, 7.958], [3.183, 8.056, 3.125], [4.194, 5.213, 4.102], [1.266, 4.87, 4.551], [1.205, 8.006, 5.333], [0.363, 2.042, 10.066], [11.016, 0.942, 0.868], [4.113, 7.018, 10.134], [11.152, 0.855, 7.527], [9.151, 2.341, 10.878], [5.801, 9.417, 2.103], [11.556, 6.211, 10.378], [11.147, 3.497, 2.534], [5.303, 11.265, 4.233], [6.368, 8.918, 10.687], [8.796, 7.147, 10.625], [2.276, 6.7, 0.724], [5.006, 4.256, 10.367], [8.367, 2.283, 8.166], [5.868, 6.333, 6.232]]}}, "structure_relaxed_by_dft": {"cubic_cell_side_angstrom": 11.492, "positions_angstrom": {"K": [[9.5, 9.246, 7.415], [6.048, 0.645, 11.032], [10.302, 5.829, 6.931], [1.501, 9.994, 9.827], [2.397, 11.328, 1.97], [2.534, 3.909, 7.753], [9.046, 7.762, 3.136], [10.428, 10.7, 4.292], [7.291, 3.129, 4.301], [2.649, 0.259, 6.449]], "O": [[4.111, 9.47, 7.495], [5.763, 10.91, 2.626], [0.308, 3.884, 5.634], [0.938, 6.31, 4.879], [3.62, 0.025, 4.16], [10.797, 5.074, 11.266], [0.42, 5.614, 8.826], [5.109, 4.431, 0.381], [6.756, 9.22, 7.108], [9.362, 2.963, 6.219], [4.065, 8.96, 2.405], [2.746, 4.461, 4.81], [3.621, 7.202, 0.068], [2.006, 7.937, 6.717], [7.913, 8.544, 10.617], [3.386, 2.546, 0.979], [4.343, 2.745, 10.032], [11.239, 2.371, 1.403], [4.425, 2.375, 6.637], [6.024, 0.872, 4.976], [5.524, 9.77, 4.933], [1.771, 2.77, 10.385], [0.106, 10.673, 7.586], [5.522, 0.132, 7.49], [8.583, 6.27, 0.383], [1.127, 6.83, 11.142], [10.517, 2.757, 9.978], [8.177, 6.32, 9.219], [11.424, 1.281, 5.9], [6.65, 7.361, 5.361], [5.63, 7.475, 10.028], [2.126, 8.632, 4.276], [6.714, 5.531, 7.25], [0.227, 0.698, 10.937], [1.944, 7.448, 2.044], [2.612, 5.054, 1.125], [9.724, 4.485, 2.095], [4.448, 4.153, 2.864], [7.122, 2.126, 6.944], [9.606, 1.044, 7.758], [4.452, 6.883, 6.851], [8.051, 1.917, 9.39], [6.441, 4.324, 9.593], [6.713, 8.295, 2.577], [5.341, 5.092, 5.126], [10.304, 7.398, 10.158], [5.735, 9.506, 0.412], [8.633, 3.989, 8.209], [5.968, 9.985, 9.43], [11.127, 8.437, 5.464], [0.683, 1.605, 8.373], [4.057, 5.357, 9.65], [11.007, 11.195, 1.836], [8.529, 3.65, 11.396], [3.801, 6.629, 3.697], [0.674, 4.295, 3.092], [3.147, 7.688, 9.014], [10.318, 2.608, 3.851], [3.2, 0.443, 10.828], [9.258, 1.143, 0.187], [8.307, 9.453, 4.988]], "Si": [[3.427, 7.996, 7.437], [9.4, 4.858, 0.529], [3.861, 4.046, 1.363], [10.709, 2.664, 5.437], [7.467, 5.015, 8.577], [5.686, 1.458, 6.519], [3.135, 1.999, 10.913], [6.877, 9.009, 5.429], [5.606, 10.079, 7.838], [3.051, 7.961, 3.134], [4.076, 5.101, 4.125], [1.178, 4.768, 4.567], [1.094, 7.904, 5.341], [0.432, 1.979, 9.935], [10.774, 0.852, 0.818], [4.109, 6.93, 10.059], [11.158, 0.669, 7.445], [9.054, 2.337, 10.568], [5.673, 9.333, 2.083], [11.458, 6.157, 10.212], [10.896, 3.422, 2.559], [5.151, 11.196, 4.159], [6.309, 8.862, 10.554], [8.735, 7.153, 10.493], [2.271, 6.59, 0.729], [5.019, 4.191, 10.268], [8.537, 2.356, 7.718], [5.796, 6.275, 6.163]]}}, "run_times": ["melt and quench on the learned potential PET-MAD-S 1.6 (with VASP's single points, to correct its pressure), 6 runs (99 to 102 atoms): 3,376 to 11,395 s each on 4 vCPUs (AMD EPYC, Intel Xeon).", "r²SCAN+rVV10 relaxation in VASP, 6 runs (99 to 102 atoms): 504 to 870 s each on 16 vCPUs (AMD EPYC, Intel Xeon).", "r²SCAN response to a field in VASP, 4 runs (99 to 102 atoms): 1,040 to 2,027 s each on 16 vCPUs (AMD EPYC, Intel Xeon).", "r²SCAN+rVV10 force constants in VASP, 4 runs (99 to 102 atoms): 792 to 967 s each on 16 vCPUs (AMD EPYC).", "r²SCAN+rVV10 elastic constants in VASP, 6 runs (99 to 102 atoms): 895 to 1,965 s each on 16 vCPUs (AMD EPYC, Intel Xeon).", "HSE06 levels in VASP, 4 runs (99 to 102 atoms): 201 to 250 s each on 16 vCPUs (AMD EPYC, Intel Xeon).", "r²SCAN optical spectrum in VASP, 4 runs (99 to 102 atoms): 715 to 1,168 s each on 16 vCPUs (AMD EPYC, Intel Xeon).", "r²SCAN response to a field in VASP (again, by damped steps, as the Born charges had missed their sum rule), 2 runs (99 to 102 atoms): 2,316 to 2,918 s each on 16 vCPUs (AMD EPYC)."]}